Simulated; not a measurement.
{"formula": "PbO2", "space_group": "P4_2/mnm", "property": "relaxed structure and ground state", "method": {"name": "vdW-DF2", "program": "VASP 6.6.1", "in_general": "The crystal is relaxed with density functional theory in VASP, a plane-wave PAW code, using vdW-DF2, a nonlocal van der Waals functional, with spin. DFT starts from a learned potential's guess (PET-MAD or PET-OMat) where that lies near the starting structure, and from the starting structure too where the guess goes far. A few collinear magnetic orders are tried wherever a moment survives, and the relaxation keeps the starting symmetry unless such an order lowers it. All this is at 0 K, for perfectly ordered crystals, without zero-point energy, spin–orbit coupling or a Hubbard U. VASP gives the energies, forces and stresses, and our own optimiser moves the atoms and the cell, with the stress corrected for the finite cutoff."}, "values": {"volume_Å3_per_atom": 15.86, "density_g_per_cm3": 8.35, "formation_energy_eV_per_atom": -0.962, "band_gap_eV": 0.0, "magnetic_order": "none"}, "structure": {"cell": {"a": 5.176, "c": 3.552}, "sites": [["Pb", "2a", 0, 0, 0], ["O", "4f", 0.3076, 0.3076, 0]], "relaxed_in": "vdW-DF2", "starting_structure": "a measured one from the Crystallography Open Database", "before_relaxation": {"space_group": "P4_2/mnm", "cell": {"a": 4.958, "c": 3.388}, "sites": [["Pb", "2a", 0, 0, 0], ["O", "4f", 0.3072, 0.3072, 0]]}}, "measured": ["Measured at an unlisted temperature: a = 4.958 Å and c = 3.388 Å (Bolzan et al., Acta Crystallographica B, 1997; COD 9014175). The relaxed volume is 14.3% larger. In the measured cell, the relaxed fractional coordinates put every atom within 0.01 Å of its measured place."], "notes_on_the_results": {"notes": ["Relaxed PbO₂: space group P4_2/mnm, 6 atoms in the primitive cell, 15.86 Å³ per atom, 8.35 g/cm³", "Neighbours: Pb has 6 O (2 at 2.25 and 4 at 2.27 Å) [PbO₆ octahedron, angles 77 to 103°]. O has 3 Pb (1 at 2.25 and 2 at 2.27 Å). The shortest Pb–Pb distance is 3.55 Å.", "Formation energy: −0.962 eV per atom, from fcc Pb (space group Fm-3m) and O₂ molecules.", "Magnetism: no moments survive from a start with parallel spins.", "Band gap (vdW-DF2): none, or under 0.05 eV, as the valence and conduction bands touch or nearly do. The density of states at the Fermi level, averaged over about 0.1 eV, is 0.15 per eV per atom."]}, "run_times": {"this_calculation": ["VASP, vdW-DF2 single point, 2 runs (6 atoms): 40 s (48 k-points, spin-polarised, light settings) and 42 s (448 k-points) on 16 vCPUs (AMD EPYC).", "The learned potential PET-OMat, finite-difference Hessian to precondition DFT's relaxation, 2 runs (6 atoms): 8 to 11 s each on 4 vCPUs (Intel Xeon).", "VASP, vdW-DF2 relaxation, 2 runs (6 atoms): 97 s (175 k-points, 4 steps) and 1.7 min (192 k-points, 3 steps) on 16 vCPUs (AMD EPYC).", "VASP, vdW-DF2 single point with band energies (6 atoms, 448 k-points, bands at 569 k-points): 2.4 min on 16 vCPUs (AMD EPYC).", "Together these used 1.9 vCPU-hours."]}}